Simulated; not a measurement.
{"formula": "Sr2Ag2Au", "space_group": "C2/m", "property": "orbital make-up of the electronic states", "method": {"name": "r²SCAN, with Löwdin's projections of the states", "program": "our DFT code", "known_error": "In our tests on 61 crystals, our DFT code and VASP agreed within 0.05 eV on a centre and 1 point on a share nine times in ten, but another choice of orbitals often changes a share by 10 to 60% of itself, and typically moves a centre by 0.1 eV, or by 0.3 for an early metal's d and 0.7 for a metal's p."}, "notes": ["Our DFT code projects the states on free atoms' orbitals, made orthogonal by Löwdin's method, and our own script averages over energy, so counts and shares are approximate.", "A shell's centre is the mean energy of the middle 80% of its filled states, over all its element's atoms, and its marks are the means around their 10% and 90% points. Its count includes its share of the bonds, so a formally empty shell has one too.", "Energies are from the Fermi level, and states are counted down to −12 eV. A shell may have gaps between its marks, so its centre is a mean and needn't be a level. Weight in a distant band can pull a mark far out, and the centre too.", "Densities of states are of both spins, and are converged to about 5%, except beside narrow peaks and in dips. Those at the Fermi level are averaged over about 0.1 eV, so beside a steep edge they take in its tail.", "The empty d shell of Sr is projected on for the shares, and not for the counts.", "The d shell of Sr is wide enough to take in part of the neighbours' states, so its weight at the Fermi level can be too high.", "These states are calculated without spin–orbit coupling, which would split Au 5d."], "caution": "Some of these results are doubtful; see the notes after them.", "values": {"filled_shells": {"Ag 4d": {"electrons_per_atom": 9.9, "centre_eV": -4.97, "lower_mark_eV": -5.7, "upper_mark_eV": -3.9}, "Au 5d": {"electrons_per_atom": 9.8, "centre_eV": -4.56, "lower_mark_eV": -5.6, "upper_mark_eV": -3.7}}, "states_at_the_fermi_level_per_eV_per_atom": 0.44, "mean_states_per_eV_per_atom_in_ranges_from_the_fermi_level": {"−1.5 to 0 eV": 0.31, "−0.3 to 0 eV": 0.38, "0 to 0.3 eV": 0.46, "0 to 1.5 eV": 0.64}, "shares_at_the_fermi_level_percent": {"Sr 4d": 53, "Ag 4d": 3, "Au 5d": 2, "the rest": 43}, "states_at_the_fermi_level_per_eV_per_atom_of_its_element": {"Sr 4d": 0.58, "Ag 4d": 0.028, "Au 5d": 0.044}}, "structure": {"cell": {"a": 11.362, "b": 4.627, "c": 11.79, "beta": 116.23}, "sites": [["Sr", "4i", 0.0258, 0, 0.3458], ["Sr", "4i", 0.1962, 0, 0.1207], ["Ag", "4i", 0.3622, 0, 0.4419], ["Ag", "4i", 0.4817, 0, 0.1105], ["Au", "4i", 0.2774, 0, 0.6677]], "relaxed_in": "r²SCAN", "starting_structure": "a calculated one from the Alexandria database"}, "ground_state": {"method": "r²SCAN", "program": "our DFT code", "energy_above_hull_meV_per_atom": 39, "magnetic_order": "none"}, "notes_on_the_results": {"notes": ["Within 1.5 eV of the Fermi level the density of states, per eV and atom and averaged over about 0.1 eV, is highest (0.88) at +1.05 eV. Within 1.5 eV of the Fermi level it is lowest (0.20) at −1.40 eV.", "The rest of the states lies in shells that aren't named, such as most elements' outer s, or in no orbital, as between the atoms. At the Fermi level it is so large that the named shells are a poor description. Most metals' empty p shells aren't projected on, so their neighbours' counts and shares take in part of that weight."]}, "run_times": {"this_property": ["Our DFT code, r²SCAN single point with density of states, 2 runs (10 atoms, 9×9×9 k-mesh, 16×16×16 k-mesh for the density of states): 2.5 to 2.9 min each on 16 vCPUs (AMD EPYC).", "Of these, the runs added for the analysis of the shells (methods run: r²SCAN) used 47 vCPU-minutes.", "Of these, the runs added for the analysis of the Fermi level (methods run: r²SCAN) used 40 vCPU-minutes.", "A calculation may also rest on runs that weren't added for it."]}}